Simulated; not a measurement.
{"formula": "BaY4Au5", "space_group": "P4/mmm", "property": "Mössbauer parameters", "of": {"nucleus": "197Au"}, "method": {"name": "r²SCAN", "program": "dft", "known_error": "Those of linear gold(I) were 11 to 38% too small, and those of square-planar gold(III) up to 1.9 mm/s off, most of all where the measured one is near zero."}, "notes": ["Spin–orbit coupling is left out, which can move the gradients at and beside Au. In our tests it moved some heavy elements' by next to nothing, and Bi's in Bi₂Se₃ by over half.", "The line was fitted to shifts from −1.47 to +2.45 mm/s, so one outside that range may be further off."], "values": {"sites": {"Au1": {"isomer_shift_mm_per_s": null, "quadrupole_splitting_mm_per_s": 0.2, "Vzz_1e21_V_per_m2": 1.87, "asymmetry": 0, "Vzz_axis": "along c"}, "Au2": {"isomer_shift_mm_per_s": null, "quadrupole_splitting_mm_per_s": -0.43, "Vzz_1e21_V_per_m2": -4.01, "asymmetry": 0, "Vzz_axis": "along c (towards a neighbouring Au)"}, "Au3": {"isomer_shift_mm_per_s": null, "quadrupole_splitting_mm_per_s": -0.56, "Vzz_1e21_V_per_m2": -5.3, "asymmetry": 0, "Vzz_axis": "along c (towards a neighbouring Au)"}}}, "structure": {"cell": {"a": 3.638, "c": 18.48}, "sites": [["Ba", "1a", 0, 0, 0], ["Y", "2g", 0, 0, 0.212], ["Y", "2g", 0, 0, 0.4042], ["Au", "1d", 0.5, 0.5, 0.5], ["Au", "2h", 0.5, 0.5, 0.1287], ["Au", "2h", 0.5, 0.5, 0.3082]], "relaxed_in": "r²SCAN", "starting_structure": "a calculated one from the Alexandria database"}, "ground_state": {"method": "r²SCAN", "program": "dft", "energy_above_hull_meV_per_atom": 53, "magnetic_order": "none"}, "notes_on_the_results": {"notes": ["The parameters are for atoms at rest. Velocities are for the γ ray of 77.3 keV. The splitting has the sign of eQVzz, for the ground level's tabulated quadrupole moment Q of +547 mb (Stone, IAEA, INDC(NDS)-0833, 2021). A site's number counts its element's sites in the structure's order.", "At Au1 the isomer shift comes out as +5.91 mm/s.", "At Au2 the isomer shift comes out as +6.79 mm/s.", "At Au3 the isomer shift comes out as +5.65 mm/s.", "By Löwdin's projections in the DFT code, Au1's d orbitals hold 9.61 electrons, and dxy + dx²−y² − (dxz + dyz)/2 − dz² is −0.01, with z along the axis of Vzz; Au2's d orbitals hold 9.62 electrons, and dxy + dx²−y² − (dxz + dyz)/2 − dz² is 0.00, with z along the axis of Vzz; Au3's d orbitals hold 9.60 electrons, and dxy + dx²−y² − (dxz + dyz)/2 − dz² is 0.00, with z along the axis of Vzz. These counts move charge from anions to cations, so they compare only between sites with like neighbours, and to about 0.03 electron. A positive imbalance makes Vzz more positive, but uneven p orbitals, which aren't counted, often outweigh it.", "The isomer shift is against a source in Pt, from the density at the nucleus by a straight line that is fitted to the measured shifts of 12 sites. It misses those by nearly a fifth of their range, so the shift isn't given as a value."]}, "run_times": {"this_property": ["r²SCAN single point with electric field gradients (10 atoms, 1,536 k-points): 3.2 min on 4 vCPUs (Intel Xeon).", "r²SCAN single point with electric field gradients on a coarser k-mesh as a check (10 atoms, 784 k-points): 42 s on 4 vCPUs (Intel Xeon).", "r²SCAN single point (10 atoms, 392 k-points): 56 s on 4 vCPUs (Intel Xeon).", "Together these used 19 vCPU-minutes."]}}